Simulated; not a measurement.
{"formula": "Mn3Fe", "space_group": "Pmm2", "property": "magnetocrystalline anisotropy and orbital moments", "method": {"name": "r²SCAN with spin–orbit coupling, in the projected form, by second variation, summed by tetrahedra", "program": "dft", "known_error": "On 20 ferromagnetic metals in our tests, given their measured structures and orders, it had the measured easy direction for 16 and the anisotropy constant within a factor of two for 10, but another order can reverse its sign. r²SCAN has no unique form for spins that can tilt. On 60 random magnets with small cells, in the DFT code but with smearing, older PAW data and coarser k-meshes, the spin–orbit part in its multicollinear form, which we trust less, differed from the projected form's by a median of 21%, and had the other sign for 6. In the projected form, second variation came within 10% of self-consistent runs for 56 of the 58 of those that had both."}, "notes": ["The anisotropy is for 0 K, and includes the dipolar energy. We haven't tested the orbital moments against measurements.", "The remaining notes are on the crystal's structure and ground state.", "r²SCAN puts the magnetic metals Cr, Fe and Co too low in energy beside many of their compounds, so one that has been made can seem unstable, most of all where that element is among its competing phases.", "r²SCAN can give a metal moments that are too large, or that the real one lacks, and can choose the wrong order.", "r²SCAN's large moments on Mn made several metals' volumes over 5% too large in our tests."], "structure": {"cell": {"a": 2.653, "b": 4.378, "c": 4.77}, "sites": [["Mn", "1a", 0, 0, 0], ["Mn", "1b", 0, 0.5, 0.3153], ["Mn", "1c", 0.5, 0, 0.5057], ["Fe", "1d", 0.5, 0.5, 0.8268]], "relaxed_in": "r²SCAN", "starting_structure": "a calculated one from the Alexandria database"}, "values": {"anisotropy_constant_MJ_per_m3": 0.67, "anisotropy_energy_meV_per_magnetic_atom": 0.058, "easy_axis": "a", "hard_axis": "c", "direction_is_clear_of_the_k_point_error": true, "orbital_moments_μB": {"spins along a": {"Mn1": 0.007, "Mn2": 0.008, "Mn3": 0.007, "Fe": 0.046}, "spins along b": {"Mn1": 0.003, "Mn2": 0.008, "Mn3": 0.008, "Fe": 0.045}}}, "ground_state": {"method": "r²SCAN", "program": "dft", "energy_above_hull_meV_per_atom": 102, "magnetic_order": "antiferromagnetic"}, "notes_on_the_results": {"notes": ["In the calculated order, spins are parallel out to 2.69 Å, and opposed in all of the Mn2–Mn3 pairs at 2.72 Å and in all of the Mn1–Mn3 pairs at 2.75 Å. An element's sites are numbered as they come in the structure. The real crystal's pattern can be another.", "Spin–orbit coupling is added to the collinear state by second variation. In r²SCAN the spin moments within atomic spheres are Mn1 ±3.58, Mn2 ±3.70, Mn3 ±3.66, Fe ±2.94 μB. The magnetic atoms are taken to be those of Mn1, Mn2, Mn3 and Fe.", "The easiest direction is a. Spins along b cost 0.058 meV per magnetic atom more, and along c, the hardest, 0.187. The barrier between the first two is K = 0.67 MJ/m³, to within about 0.01 from the k-points and how they are summed.", "In meV per magnetic atom, the energy along b less that along a is made of +0.010 from spin–orbit coupling in second variation with smearing, +0.002 from removing the smearing and +0.045 from the dipolar fields between the atoms (without a sample's shape). Half the change in each element's spin–orbit energy is Mn +0.015, Fe −0.004. That splits what two elements cause together equally between them, and would add up to the first part if second order were exact.", "Orbital moments are means over a site's atoms, projected on orthogonalised (Löwdin) atomic orbitals, in second variation, and positive where parallel to the atom's spin.", "The dipolar part is summed over the spin density of the run without spin–orbit coupling. It leaves out each atom's field on itself, taking an atom to be all the points that lie nearest to it.", "In its projected form, r²SCAN sees the spin density only along the direction that is being tested, so a tilt of the spins away from that direction has no exchange field.", "The finest k-mesh has 3,136 points. The directions' energies are summed on it by tetrahedra, which have no smearing but converge more slowly with the k-mesh. The density, the spin and orbital moments and the elements' shares have a Gaussian smearing of 0.1 eV. The PAW data and the cutoff, of 561 eV, are the defaults of the DFT code.", "The remaining notes are on the crystal's structure and ground state.", "Another structure of this formula, one built by analogy with a form of FeNi₃, in space group P4/mmm, lies 53 meV per atom below the crystal."]}, "run_times": {"this_property": ["r²SCAN single point (8 atoms, 392 k-points, spin-polarised): 21 s on 4 vCPUs (Intel Xeon).", "NumPy and SciPy, dipolar sum over the spin density: 2 s on 4 vCPUs (Intel Xeon).", "r²SCAN single point with force-theorem magnetic anisotropy, continued from the converged state (8 atoms, 392 k-points, 3,136-point k-mesh for the non-self-consistent bands, spin-polarised): 5.9 min on 4 vCPUs (Intel Xeon).", "Together these used 25 vCPU-minutes."]}}